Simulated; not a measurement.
{"formula": "NdPO4", "space_group": "P2_1/c", "property": "relaxed structure and ground state", "method": {"name": "revPBE", "program": "our DFT code", "in_general": "The crystal is relaxed with density functional theory in our DFT code, a plane-wave PAW code, using revPBE, a GGA functional, with spin. DFT starts from a learned potential's guess (PET-MAD or PET-OMat) where that lies near the starting structure, and from the starting structure too where the guess goes far. A few collinear magnetic orders are tried wherever a moment survives, and the relaxation keeps the starting symmetry unless such an order lowers it. All this is at 0 K, for perfectly ordered crystals, without zero-point energy, spin–orbit coupling, a Hubbard U or long-range dispersion forces.", "caveats": ["Holding 4f in the core can leave false steps in formation energy against La and Lu, which keep it in the valence. We haven't measured them in revPBE. A frozen 4f shell overstates the lanthanides' contraction. In our r²SCAN tests against measured cells, insulators' volumes were typically 2% too large with Pr or Nd and 1 to 2% too small with Dy to Tm, against 0.5% too large with Y, La or Lu.", "Our PAW files hold the 4f electrons of Nd in the core, as those of a trivalent ion, so its 4f moments and levels are left out unless a method treats that shell by name."]}, "notes": ["Nd is calculated as trivalent, with its 4f electrons held in the core, so their moment and levels are left out. Its PAW file is pslibrary's, regenerated by Quantum ESPRESSO 7.5's atomic code with an added f projector that was set by agreement with VASP.", "Holding 4f in the core can leave false steps in formation energy against La and Lu, which keep it in the valence. We haven't measured them in revPBE. A frozen 4f shell overstates the lanthanides' contraction. In our r²SCAN tests against measured cells, insulators' volumes were typically 2% too large with Pr or Nd and 1 to 2% too small with Dy to Tm, against 0.5% too large with Y, La or Lu."], "values": {"volume_Å3_per_atom": 12.97, "density_g_per_cm3": 5.11, "formation_energy_eV_per_atom": -2.794, "band_gap_eV": 5.66, "least_direct_gap_eV": 5.69, "magnetic_order_without_4f_moments": "none"}, "structure": {"cell": {"a": 6.49, "b": 7.112, "c": 8.273, "beta": 125.41}, "sites": [["Nd", "4e", 0.1916, 0.1564, 0.2877], ["P", "4e", 0.3069, 0.6596, 0.1975], ["O", "4e", 0.1173, 0.6707, 0.6193], ["O", "4e", 0.1858, 0.5041, 0.2501], ["O", "4e", 0.34, 0.5992, 0.0324], ["O", "4e", 0.4186, 0.209, 0.1264]], "relaxed_in": "revPBE", "starting_structure": "a measured one from the Crystallography Open Database", "before_relaxation": {"space_group": "P2_1/c", "cell": {"a": 6.405, "b": 6.95, "c": 8.123, "beta": 126.33}, "sites": [["Nd", "4e", 0.1823, 0.1581, 0.2818], ["P", "4e", 0.309, 0.6626, 0.1963], ["O", "4e", 0.1172, 0.6669, 0.6185], ["O", "4e", 0.1928, 0.5046, 0.2498], ["O", "4e", 0.3326, 0.604, 0.0253], ["O", "4e", 0.4122, 0.2153, 0.1249]]}}, "measured": ["Measured at an unlisted temperature: a = 6.405 Å, b = 6.950 Å, c = 8.123 Å and β = 126.33° (Ni et al., American Mineralogist 80, 21, 1995; COD 9001650). The relaxed volume is 6.8% larger. In the measured cell, the relaxed fractional coordinates put every atom within 0.06 Å of its measured place."], "notes_on_the_results": {"notes": ["Relaxed NdPO₄: space group P2_1/c, 24 atoms in the primitive cell, 12.97 Å³ per atom, 5.11 g/cm³", "Neighbours: Nd has 9 O at 2.46 to 2.81 Å [1 more O at 3.37 Å]. P has 4 O (1 at 1.55, 2 at 1.56 and 1 at 1.57 Å). O1 has 1 P at 1.57 Å and 3 Nd (1 at 2.61, 1 at 2.75 and 1 at 2.81 Å). O2 has 1 P at 1.56 Å and 2 Nd at 2.49 and 2.53 Å. O3 has 1 P at 1.56 Å and 2 Nd at 2.46 and 2.53 Å. O4 has 1 P at 1.55 Å and 2 Nd at 2.48 and 2.52 Å.", "Formation energy: −2.794 eV per atom, from double hcp Nd (space group P6_3/mmc), black P (space group Cmce; measured enthalpies start from red P or else from white P, which lies higher) and O₂ molecules.", "Magnetism: no moments survive from a start with parallel spins. Nd's 4f moment is left out, since its 4f electrons are held in the core.", "Band gap (revPBE): 5.66 eV, indirect, from the zone-boundary point k = (0.5, 0, 0) to Γ. The least direct gap is 5.69 eV, at Γ. Here k is in the reciprocal axes of the conventional cell."]}, "run_times": {"this_calculation": ["The learned potential PET-OMat, first guess at the structure, which DFT may not use (24 atoms): 10 s on 4 vCPUs (Intel Xeon).", "Our DFT code, revPBE single point, 2 runs (24 atoms): 23 s (36 k-points, spin-polarised) and 30 s (126 k-points) on 4 vCPUs (AMD EPYC).", "Our DFT code, revPBE relaxation (24 atoms, 36 k-points, 8 steps): 17 s on 16 vCPUs (AMD EPYC).", "Our DFT code, revPBE single point with band energies (24 atoms, 36 k-points, bands at 89 k-points): 7 s on 16 vCPUs (AMD EPYC).", "Our DFT code, revPBE single point with band energies (24 atoms, 36 k-points, bands at 21 k-points): 17 s on 4 vCPUs (AMD EPYC).", "Together these used 12 vCPU-minutes."]}}